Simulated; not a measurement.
{"formula": "Ho2NiB4O10", "space_group": "P2_1/c", "property": "electronic permittivity and Born charges", "method": {"name": "HSE06 perturbation theory, with the ions held, on the structure from r²SCAN+U (U = 2.4 eV on Ni), in its magnetic order", "program": "our DFT code", "known_error": "In our tests of HSE06 on 15 magnetic insulators, beside four in which it gave no value or didn't finish, the electronic permittivity was typically 6% from the measured one, and no crystal's mean error was much over 10%, except in two compounds of Eu, whose values were 20 and 51% too high, but no tested crystal had 4f in the core."}, "notes": ["The indices and the reflectance, at normal incidence, hold well below the gap and above the vibrations, and the polarisability is by Clausius and Mossotti's relation. A single permittivity is a mean over directions, and the single index and the reflectance follow from the mean electronic permittivity. The principal indices are listed lowest first, and the birefringence is their spread.", "Tensors have x along a and y in the plane of a and b, and a Born tensor is that of the atom at its site's listed position, with a row for each direction of the field. An element's sites are numbered in the structure's order.", "The structure's stability wasn't tested in HSE06.", "The remaining notes are on the crystal's structure and ground state.", "Ho is calculated as trivalent, with its 4f electrons held in the core, so their moment and levels are left out. Its PAW file is pslibrary's, regenerated with an added f projector that was set by agreement with VASP.", "In our tests on oxides of divalent Mn or Ni, the gap in r²SCAN with a U was mostly too narrow, by up to 1.8 eV.", "r²SCAN+U can choose the wrong magnetic order, or give one to a crystal that really has none."], "caution": "The crystal's structure or ground state is in some doubt; see the notes after the results.", "values": {"electronic_permittivity": 3.42, "refractive_index": 1.85, "principal_refractive_indices": [1.827, 1.85, 1.87], "birefringence": 0.043, "reflectance_below_the_gap": 0.089, "electronic_polarisability_Å3_per_formula_unit": 16.1, "electronic_permittivity_tensor": [[3.46, 0, 0.04], [0, 3.34, 0], [0.04, 0, 3.46]], "born_charges_e": [{"site": "Ho", "mean": 3.78, "tensor": [[3.55, -0.02, -0.01], [-0.13, 3.84, -0.15], [-0.02, -0.15, 3.96]]}, {"site": "Ni", "mean": 1.95, "tensor": [[2.37, 0.11, 0.16], [0.03, 1.6, 0.2], [0.16, 0.2, 1.87]]}, {"site": "B1", "mean": 2.41, "tensor": [[2.71, 0.15, 0.13], [0.02, 2.16, 0.11], [-0.01, 0.06, 2.38]]}, {"site": "B2", "mean": 2.69, "tensor": [[2.71, 0.18, -0.01], [0.13, 2.7, -0.03], [0.14, -0.03, 2.64]]}, {"site": "O1", "mean": -1.95, "tensor": [[-2.49, -0.01, -0.03], [-0.05, -1.69, -0.07], [0.05, -0.14, -1.67]]}, {"site": "O2", "mean": -2.1, "tensor": [[-2.11, -0.72, -0.34], [-0.78, -2.07, 0.05], [-0.39, 0.06, -2.13]]}, {"site": "O3", "mean": -1.93, "tensor": [[-1.78, -0.01, 0.09], [-0.11, -2.31, 0.25], [0.09, 0.2, -1.68]]}, {"site": "O4", "mean": -1.96, "tensor": [[-1.83, -0.12, -0.22], [-0.07, -1.71, -0.37], [-0.16, -0.29, -2.32]]}, {"site": "O5", "mean": -1.92, "tensor": [[-1.94, -0.07, 0.3], [-0.04, -1.72, 0.29], [0.23, 0.29, -2.11]]}]}, "structure": {"cell": {"a": 4.499, "b": 7.205, "c": 9.343, "beta": 91.28}, "sites": [["Ho", "4e", 0.0039, 0.1014, 0.6654], ["Ni", "2a", 0, 0, 0], ["B", "4e", 0.4633, 0.0961, 0.161], ["B", "4e", 0.472, 0.7349, 0.0849], ["O", "4e", 0.2231, 0.5965, 0.3334], ["O", "4e", 0.2502, 0.6079, 0.0392], ["O", "4e", 0.3217, 0.5925, 0.6427], ["O", "4e", 0.3259, 0.1702, 0.295], ["O", "4e", 0.3319, 0.2068, 0.0373]], "relaxed_in": "r²SCAN+U (U = 2.4 eV on Ni)", "starting_structure": "a measured one from the Crystallography Open Database"}, "ground_state": {"method": "r²SCAN+U", "program": "our DFT code", "energy_above_hull_meV_per_atom": 0, "magnetic_order_without_4f_moments": "ferromagnetic", "kind_of_order_is_decided_in_this_method": false}, "notes_on_the_results": {"notes": ["The remaining notes are on the crystal's structure and ground state.", "The magnetic order is undecided, since the lowest states are too close to rank with confidence.", "The gap depends on the order: in r²SCAN+U and on the same k-points, another state, with opposed spins and no net moment, has a gap that is 0.09 eV wider."]}, "run_times": {"this_property": ["Our DFT code, HSE06 single point (34 atoms, 8 k-points, spin-polarised): 2.2 min on 16 vCPUs (AMD EPYC).", "Our DFT code, HSE06 DFPT permittivity and Born charges with their ground state (34 atoms, 8 k-points, spin-polarised): 13 min on 16 vCPUs (AMD EPYC).", "Together these used 4.2 vCPU-hours."]}}